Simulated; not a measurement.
{"formula": "ZnInON", "space_group": "Pmc2_1", "property": "effective masses", "method": {"name": "r²SCAN without spin–orbit coupling or phonons, as the bare bands' conductivity masses, averaged over each edge's carriers at 300 K", "program": "The DFT code and BoltzTraP2 26.3.1"}, "notes": ["A carrier's mass is the harmonic mean over directions.", "The distance to the next band is the least at one k-point, among the states within 0.1 eV of the edge.", "Coordinates of k are in the reciprocal axes of the conventional cell.", "The remaining notes are on the crystal's structure and ground state.", "The gap of an oxide of Zn, Cd, In or tetravalent Sn in r²SCAN is often half the real one."], "caution": "Some of these results are doubtful; see the notes after them.", "values": {"electron_mass_mₑ": 0.095, "electron_masses_by_direction_mₑ": {"along c": 0.084, "along b": 0.092, "along a": 0.11}, "electron_density_of_states_mass_mₑ": 0.087, "effective_density_of_conduction_states_at_300_K_per_cm3": 6.4e+17, "conduction_bottom_at": "Γ", "distance_to_the_next_conduction_band_eV": 3.58, "hole_mass_mₑ": 1.7, "hole_masses_by_direction_mₑ": {"along c": 0.83, "along a": 3.3, "along b": 3.8}, "hole_density_of_states_mass_mₑ": 3.5, "effective_density_of_valence_states_at_300_K_per_cm3": 1.6e+20, "valence_top_at": "near k = (0, 0.05, 0)", "distance_to_the_next_valence_band_eV": 0.0}, "structure": {"cell": {"a": 3.48, "b": 5.803, "c": 5.474}, "sites": [["Zn", "2a", 0, 0.1532, 0], ["In", "2b", 0.5, 0.3176, 0.4899], ["O", "2b", 0.5, 0.3267, 0.8824], ["N", "2a", 0, 0.1616, 0.3601]], "relaxed_in": "r²SCAN", "starting_structure": "a calculated one from the Open Quantum Materials Database"}, "ground_state": {"method": "r²SCAN", "program": "dft", "energy_above_hull_meV_per_atom": 58, "magnetic_order": "none"}, "notes_on_the_results": {"notes": ["The gap of these bands, 0.47 eV, is well under HSE06's with spin–orbit coupling, 1.34, so a light band's mass is probably too light."], "on_the_method": {"known_error": "These bands' gap is far from HSE06's, which our tests don't cover, and a light band's mass can then be off by a factor of two or more."}}, "run_times": {"this_property": ["r²SCAN single point with band energies, 3 runs (8 atoms, 192 k-points): from 7 s (bands at 1 k-point) to 11 s (bands at 96 k-points) on 4 vCPUs (AMD EPYC), summing to 28 s.", "r²SCAN single point with band energies, 4 runs (8 atoms, 192 k-points): from 8 s (bands at 253 k-points) to 12 s (bands at 320 k-points) on 16 vCPUs (AMD EPYC), summing to 39 s.", "BoltzTraP2, band interpolation and Boltzmann transport (8 atoms, 5 bands, 630 irreducible k-points): 39 s on 4 vCPUs (AMD EPYC).", "Together these used 15 vCPU-minutes."]}}